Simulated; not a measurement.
{"formula": "FeP4", "space_group": "C222_1", "property": "electronic permittivity and Born charges", "method": {"name": "HSE06 perturbation theory, with the ions held, on the structure from r²SCAN", "program": "dft", "known_error": "In our tests of HSE06 on 19 crystals without moments, the electronic permittivity was typically 2% from the measured one, and at worst 35% too low."}, "notes": ["The indices and the reflectance, at normal incidence, hold well below the gap and above the vibrations, and the polarisability is by Clausius and Mossotti's relation. A single permittivity is a mean over directions, and the single index and the reflectance follow from the mean electronic permittivity. The principal indices are listed lowest first, and the birefringence is their spread.", "Tensors have x along a and y in the plane of a and b, and a Born tensor is that of the atom at its site's listed position, with a row for each direction of the field. An element's sites are numbered in the structure's order.", "The structure's stability wasn't tested in HSE06.", "The remaining notes are on the crystal's structure and ground state.", "A real form can lie above another if it is made at high pressure or temperature. DFT can also misrank two forms, as r²SCAN puts rutile above anatase, and hcp Co above bcc.", "r²SCAN puts the magnetic metals Cr, Fe and Co too low in energy beside many of their compounds, so one that has been made can seem unstable, most of all where that element is among its competing phases.", "The gap in r²SCAN is typically 20 to 30% too narrow, by our tests."], "caution": "Some of these results are doubtful; see the notes after them.", "values": {"electronic_permittivity": 14.3, "refractive_index": 3.78, "principal_refractive_indices": [3.699, 3.806, 3.825], "birefringence": 0.126, "reflectance_below_the_gap": 0.338, "electronic_polarisability_Å3_per_formula_unit": 13.7, "electronic_permittivity_tensor": [[14.6, 0, 0], [0, 13.7, 0], [0, 0, 14.5]], "born_charges_e": [{"site": "Fe", "mean": -4.98, "tensor": [[-4.03, 0, 0.73], [0, -5.69, 0], [0.27, 0, -5.24]]}, {"site": "P1", "mean": 1.39, "tensor": [[0.99, 0.05, -0.18], [0.45, 1.81, -0.25], [0.01, -0.57, 1.38]]}, {"site": "P2", "mean": 1.1, "tensor": [[1.03, 0.01, 0.24], [-0.56, 1.03, -0.15], [0.1, -0.58, 1.24]]}]}, "structure": {"cell": {"a": 4.989, "b": 10.205, "c": 5.53}, "sites": [["Fe", "4b", 0, 0.1736, 0.25], ["P", "8c", 0.1802, 0.1823, 0.6339], ["P", "8c", 0.2116, 0.4812, 0.6976]], "relaxed_in": "r²SCAN", "starting_structure": "a measured one from the Crystallography Open Database"}, "ground_state": {"method": "r²SCAN", "program": "dft", "energy_above_hull_meV_per_atom": 27, "magnetic_order": "none"}, "notes_on_the_results": {"notes": ["Where the gap without exact exchange is narrow or closed, as it is here, HSE06's electronic permittivity can be far off.", "The remaining notes are on the crystal's structure and ground state.", "The crystal lies 27 meV per atom above another structure of this formula, a measured one (COD 1539808) in space group C2/c."]}, "run_times": {"this_property": ["HSE06 single point (10 atoms, 72 k-points): 20 s on 16 vCPUs (AMD EPYC).", "HSE06 DFPT permittivity and Born charges with their ground state (10 atoms, 72 k-points, further k-points of its own for the field's response): 93 s on 16 vCPUs (AMD EPYC).", "Together these used 30 vCPU-minutes."]}}